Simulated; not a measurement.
{"formula": "Ca3Pt", "space_group": "Cmcm", "property": "plasma frequency and Fermi velocity", "method": {"name": "r²SCAN+rVV10", "program": "The DFT code and BoltzTraP2 26.3.1", "known_error": "In our tests on 28 metals, its plasma frequencies missed the measured ones by 13% in the median and were mostly too high, most of all in the magnets Fe and FeSn, at 1.7 and 2.6 times the measured."}, "notes": ["BoltzTraP2 interpolated the bands from 1020 irreducible k-points. The sums over the Fermi surface are at 300 K, without spin–orbit coupling. The plasma frequency is Drude's, unscreened. All electrons are taken to have one mean free path λ, which isn't calculated. Correlations that make electrons heavier are left out."], "caution": "The crystal's structure or ground state is in some doubt; see the notes after the results.", "structure": {"cell": {"a": 4.107, "b": 12.71, "c": 9.26}, "sites": [["Ca", "4c", 0, 0.0787, 0.25], ["Ca", "8f", 0, 0.349, 0.0658], ["Pt", "4c", 0, 0.7429, 0.25]], "relaxed_in": "r²SCAN+rVV10", "starting_structure": "a calculated one from the Alexandria database"}, "values": {"plasma_frequency_eV": 2.6, "rms_fermi_velocity_1e5_m_per_s": 4.23, "resistivity_times_mean_free_path_1e-16_ohm_m2": 33.7, "lowest_plasma_frequency_eV": 2.07, "highest_plasma_frequency_eV": 3.18, "resistivity_times_mean_free_path_along_best_axis_1e-16_ohm_m2": 25.5, "resistivity_times_mean_free_path_along_worst_axis_1e-16_ohm_m2": 48.8}, "ground_state": {"method": "r²SCAN+rVV10", "program": "dft", "energy_above_hull_meV_per_atom": 11, "magnetic_order": "none"}, "notes_on_the_results": {"notes": ["The plasma frequency is 3.18 eV along b, 2.44 along a and 2.07 along c, with a root mean square of 2.60. On their own k-mesh, these sums have 0.44 states per eV and atom at the Fermi level.", "The resistivity times λ is 25.5 × 10⁻¹⁶ Ω m² along b, 34.0 along a and 48.8 along c, with a harmonic mean of 33.7.", "The remaining notes are on the crystal's structure and ground state.", "Another structure of this formula, one built by analogy with a form of Ca₃Pd, in space group Pnma, lies 6 meV per atom below the crystal."]}, "run_times": {"this_property": ["r²SCAN+rVV10 single point with band energies, 7 runs (8 atoms, 240 k-points): from 10 s (bands at 66 k-points) to 26 s (bands at 1,020 k-points) on 16 vCPUs (AMD EPYC), summing to 1.8 min.", "BoltzTraP2, band interpolation and Boltzmann transport, 4 runs (8 atoms, 6 bands): from 2 s (168 irreducible k-points) to 6 s (1,020 irreducible k-points) on 4 vCPUs (AMD EPYC), summing to 15 s.", "Together these used 29 vCPU-minutes."]}}